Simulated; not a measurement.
{"formula": "Ba2AlS4", "space_group": "P-1", "property": "relaxed structure and formation energy", "method": {"name": "r²SCAN+rVV10", "program": "dft", "known_error": "On compounds with a large volume per atom in our tests, it missed measured formation enthalpies by 0.06 eV per atom and volumes by 1.7% on average. Its competing phases and elements may have used any of our builds. Put on one zero, their energies agreed within 0.13 meV per atom in nine of ten, but about one magnetic run in fifty ended in another state."}, "notes": ["A learned potential took the relaxation's first steps, and DFT finished it. No distortion of lower symmetry was looked for, except any that an order of spins or orbitals brings, so the crystal may be unstable against one.", "The hull is built from a list of measured and predicted phases of these elements, in the same method. Most of those were relaxed by a learned potential and then loosely by DFT, which in a few left the potential's cell as it was.", "A label such as Ba1 counts that element's sites, in the structure's order.", "The formation energy is relative to bcc Ba, fcc Al and orthorhombic S₈.", "Our list of phases has no other structure of this formula, so none was compared.", "The gap in r²SCAN+rVV10 is typically 20 to 30% too narrow, by our tests."], "structure": {"cell": {"a": 6.19, "b": 9.874, "c": 12.732, "alpha": 104.14, "beta": 90.32, "gamma": 91.25}, "sites": [["Ba", "2i", 0.2361, 0.0753, 0.384], ["Ba", "2i", 0.2502, 0.4209, 0.1026], ["Ba", "2i", 0.255, 0.9017, 0.853], ["Ba", "2i", 0.2567, 0.6239, 0.4735], ["Al", "2i", 0.1779, 0.8023, 0.1182], ["Al", "2i", 0.3188, 0.2021, 0.6965], ["S", "2i", 0.076, 0.3456, 0.3127], ["S", "2i", 0.1849, 0.2313, 0.8648], ["S", "2i", 0.235, 0.3305, 0.584], ["S", "2i", 0.2455, 0.0231, 0.1155], ["S", "2i", 0.2555, 0.6486, 0.9647], ["S", "2i", 0.2677, 0.9717, 0.6117], ["S", "2i", 0.3182, 0.7469, 0.2682], ["S", "2i", 0.4159, 0.3446, 0.3136]], "relaxed_in": "r²SCAN+rVV10", "before_relaxation": {"source": "a guess, made by putting other elements into another crystal's structure, and relaxing or resizing it with learned potentials", "space_group": "P-1", "cell": {"a": 6.222, "b": 9.979, "c": 12.791, "alpha": 104.11, "beta": 90.43, "gamma": 91.25}, "sites": [["Ba", "2i", 0.2355, 0.0737, 0.3843], ["Ba", "2i", 0.2534, 0.4206, 0.1029], ["Ba", "2i", 0.2545, 0.9016, 0.8534], ["Ba", "2i", 0.2567, 0.6231, 0.4722], ["Al", "2i", 0.1766, 0.801, 0.1188], ["Al", "2i", 0.319, 0.2007, 0.6974], ["S", "2i", 0.0774, 0.344, 0.3127], ["S", "2i", 0.185, 0.2297, 0.8649], ["S", "2i", 0.2338, 0.3271, 0.5845], ["S", "2i", 0.2468, 0.019, 0.1153], ["S", "2i", 0.2525, 0.648, 0.9657], ["S", "2i", 0.2687, 0.9722, 0.6133], ["S", "2i", 0.321, 0.7456, 0.2671], ["S", "2i", 0.4167, 0.3425, 0.3141]]}}, "values": {"formation_energy_eV_per_atom": -1.968, "energy_above_hull_meV_per_atom": 0, "cohesive_energy_eV_per_atom": 4.9, "band_gap_eV": 2.09, "gap_is_direct": true, "least_direct_gap_eV": 2.09, "density_g_per_cm3": 3.78, "volume_Å3_per_atom": 26.94, "magnetic_order": "none", "dimensions_of_bonding": 3, "is_polar": false, "nearest_neighbours_Å": {"S–S": 2.1, "Al–S": 2.2, "Ba–S": 3.11}, "neighbours": {"Ba1": "8 S at 3.11 to 3.33 Å", "Ba2": "8 S (7 at 3.14 to 3.41 and 1 at 3.97 Å) and 1 Al at 3.76 Å [1 more S at 4.35 Å]", "Ba3": "8 S at 3.16 to 3.51 Å [BaS₈ triangular dodecahedron]", "Ba4": "9 S at 3.16 to 3.52 Å", "Al1 and Al2": "4 S at 2.20 to 2.31 Å [AlS₄ tetrahedron, angles 102 to 125°]", "S1 and S8": "1 S at 2.10 Å and 5 Ba at 3.14 to 3.51 Å", "S2": "2 Al at 2.26 and 2.28 Å (118° apart) and 2 Ba at 3.17 and 3.26 Å", "S3 and S5": "1 Al at 2.20 to 2.22 Å and 4 Ba at 3.11 to 3.52 Å", "S4": "1 Al at 2.22 Å and 5 Ba (4 at 3.16 to 3.33 and 1 at 3.97 Å)", "S6": "1 Al at 2.28 Å and 5 Ba at 3.12 to 3.45 Å", "S7": "2 Al at 2.28 and 2.31 Å (116° apart) and 3 Ba (1 at 3.16, 1 at 3.27 and 1 at 3.41 Å)"}, "shortest_distances_of_other_pairs_Å": {"Al–Al": 3.89}, "lowest_mixture_of_other_formulas": [{"formula": "Ba5Al2S8", "space_group": "Cmce", "share_of_atoms": 0.536, "formation_energy_eV_per_atom": -2.154, "structure_is_by_analogy": true}, {"formula": "Ba2Al2S5", "space_group": "C2/c", "share_of_atoms": 0.321, "formation_energy_eV_per_atom": -1.918, "structure_is_by_analogy": true}, {"formula": "BaS3", "space_group": "P-42_1m", "share_of_atoms": 0.143, "formation_energy_eV_per_atom": -1.321, "structure_is_from": "the Materials Project"}], "energy_above_that_mixture_meV_per_atom": -9}, "notes_on_the_results": {"notes": ["Through its 8 to 9 S, each Ba shares faces with 4 to 7 Ba, edges with 1 to 3 Ba and 1 to 3 Al, and corners with 5 to 7 Ba and 1 to 4 Al. Through its 4 S, Al1 shares edges with 5 Ba, and corners with 4 Ba and 2 Al (Al–S–Al 116 to 118°). Through its 4 S, Al2 shares edges with 4 Ba, and corners with 6 Ba and 2 Al (Al–S–Al 116 to 118°).", "The relaxed crystal is itself among the listed phases, one built by analogy with a form of Ba₂InS₄.", "No moments survive from a start with parallel spins.", "The band gap is direct, at the zone-boundary point k = (0.5, 0, 0). The valence bands are as high at the zone-boundary point k = (0.5, 0, −0.5), to within 0.01 eV. Here k is in the reciprocal axes of the conventional cell."]}, "run_times": {"relaxation_and_ground_state": ["The learned potential PET-MAD, first guess at the structure, which DFT may not use (28 atoms): 12 s on 4 vCPUs (Intel Xeon).", "r²SCAN+rVV10 single point, 2 runs (28 atoms): 16 s (18 k-points, spin-polarised) and 23 s (60 k-points) on 16 vCPUs (AMD EPYC).", "r²SCAN+rVV10 relaxation (28 atoms, 18 k-points, 5 steps): 13 s on 16 vCPUs (AMD EPYC).", "r²SCAN+rVV10 single point with band energies, 3 runs (28 atoms, 18 k-points): from 14 s (bands at 15 k-points) to 45 s (bands at 87 k-points) on 16 vCPUs (AMD EPYC), summing to 81 s.", "Together these used 36 vCPU-minutes."]}}